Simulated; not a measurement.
{"formula": "TaFeNi2", "space_group": "P4/mmm", "property": "Bader charges", "method": {"name": "r²SCAN, with Bader's analysis of the density", "program": "our DFT code", "known_error": "In our tests on over 100 crystals, our DFT code's and VASP's mean charges of an element differed by 0.01 e in the median, and by about 0.3 e at most, in perchlorates, where our DFT code's match a calculation with all the electrons."}, "notes": ["A Bader charge is not an oxidation state: in a salt it's usually smaller, and in an alloy it also counts how the atoms share the space.", "Our own script averages the atoms' charges, and gives any maximum of the density on a bond between two like atoms of a non-metal or metalloid to those atoms.", "Electrons between the atoms, as in an electride, count as an atom's unless the density has a maximum there.", "The values leave out spin–orbit coupling.", "The remaining notes are on the crystal's structure and ground state.", "r²SCAN puts the magnetic metals Cr, Fe and Co too low in energy beside many of their compounds, so one that has been made can seem unstable, most of all where that element is among its competing phases.", "r²SCAN can give a metal moments that are too large, or that the real one lacks, and can choose the wrong order."], "values": {"mean_charges_e": {"Ta": 1.2, "Fe": -0.13, "Ni": -0.53}, "mean_basin_volumes_Å3": {"Ta": 12.8, "Fe": 11.6, "Ni": 12.2}}, "structure": {"cell": {"a": 3.635, "c": 3.694}, "sites": [["Ta", "1a", 0, 0, 0], ["Fe", "1c", 0.5, 0.5, 0], ["Ni", "2e", 0, 0.5, 0.5]], "relaxed_in": "r²SCAN", "starting_structure": "a calculated one from the Alexandria database"}, "ground_state": {"method": "r²SCAN", "program": "our DFT code", "energy_above_hull_meV_per_atom": 118, "magnetic_order": "ferromagnetic"}, "notes_on_the_results": {"notes": ["The remaining notes are on the crystal's structure and ground state.", "Another structure of this formula, one built by analogy with a form of TaCoNi₂, in space group Amm2, lies 23 meV per atom below the crystal."]}, "run_times": {"this_property": ["Our DFT code, r²SCAN single point with Bader charges (4 atoms, 4,500 k-points, spin-polarised): 41 s on 4 vCPUs (AMD EPYC)."]}}